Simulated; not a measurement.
{"formula": "SrRh3Al2", "space_group": "P6/mmm", "property": "relaxed structure and formation energy", "method": {"name": "r²SCAN", "program": "dft", "known_error": "On alloys and other crystals with few anions or none in our tests, it missed measured formation enthalpies by 0.05 eV per atom and volumes by 1.5% on average. Its competing phases and elements may have used any of our builds. Put on one zero, their energies agreed within 0.13 meV per atom in nine of ten, but about one magnetic run in fifty ended in another state."}, "notes": ["A learned potential took the relaxation's first steps, and DFT finished it. No distortion of lower symmetry was looked for, except any that an order of spins or orbitals brings, so the crystal may be unstable against one.", "The hull is built from a list of measured and predicted phases of these elements, in the same method. Most of those were relaxed by a learned potential and then loosely by DFT, which in a few left the potential's cell as it was.", "In our tests the cohesive energies of 22 transition metals missed by 0.4 eV per atom on average, and a compound carries its elements' errors in proportion.", "The states at the Fermi level are averaged over about 0.1 eV.", "The formation energy is relative to fcc Sr (ferromagnetic in r²SCAN, unlike the real metal; the moments lower that metal by about 8 meV per Sr atom), fcc Rh and fcc Al.", "Our list of phases has no other structure of this formula, so none was compared."], "structure": {"cell": {"a": 5.734, "c": 3.708}, "sites": [["Sr", "1a", 0, 0, 0], ["Rh", "3g", 0.5, 0, 0.5], ["Al", "2c", "1/3", "2/3", 0]], "relaxed_in": "r²SCAN", "before_relaxation": {"source": "a calculated one from the Alexandria database", "space_group": "P6/mmm", "cell": {"a": 5.84, "c": 3.667}, "sites": [["Sr", "1a", 0, 0, 0], ["Rh", "3g", 0.5, 0, 0.5], ["Al", "2c", "1/3", "2/3", 0]]}}, "values": {"formation_energy_eV_per_atom": -0.775, "energy_above_hull_meV_per_atom": 84, "cohesive_energy_eV_per_atom": 4.99, "band_gap_eV": 0.0, "states_at_fermi_level_per_eV_per_atom": 0.43, "unenhanced_sommerfeld_coefficient_mJ_per_K2_per_mol_of_atoms": 1.01, "density_g_per_cm3": 7.08, "volume_Å3_per_atom": 17.59, "magnetic_order": "none", "dimensions_of_bonding": 3, "is_polar": false, "nearest_neighbours_Å": {"Rh–Al": 2.49, "Sr–Al": 3.31}, "neighbours": {"Sr": "6 Al at 3.31 Å, 12 Rh at 3.41 Å and 2 Sr at 3.71 Å", "Rh": "4 Al at 2.49 Å, 4 Rh at 2.87 Å and 4 Sr at 3.41 Å", "Al": "6 Rh at 2.49 Å, 3 Sr at 3.31 Å and 3 Al at 3.31 Å"}, "lowest_mixture_of_other_formulas": [{"formula": "RhAl", "space_group": "Pm-3m", "share_of_atoms": 0.667, "formation_energy_eV_per_atom": -1.167, "structure_is_from": "the Materials Project"}, {"formula": "SrRh2", "space_group": "Fd-3m", "share_of_atoms": 0.188, "formation_energy_eV_per_atom": -0.278, "structure_is_from": "the Materials Project"}, {"formula": "Sr5Rh2", "space_group": "C2/c", "share_of_atoms": 0.146, "formation_energy_eV_per_atom": -0.195, "structure_is_from": "Alexandria"}], "energy_above_that_mixture_meV_per_atom": 84}, "notes_on_the_results": {"notes": ["No lower state came from starting with parallel spins."]}, "run_times": {"relaxation_and_ground_state": ["The learned potential PET-MAD, first guess at the structure, which DFT may not use (6 atoms): 9 s on 4 vCPUs (AMD EPYC).", "r²SCAN single point, 5 runs (6 atoms): from 5 s (96 k-points, spin-polarised) to 12 s (1,053 k-points) on 4 vCPUs (AMD EPYC), summing to 43 s.", "r²SCAN relaxation (6 atoms, 490 k-points, 5 steps): 10 s on 4 vCPUs (AMD EPYC).", "r²SCAN relaxation (6 atoms, 1,053 k-points, 4 steps): 5 s on 16 vCPUs (AMD EPYC).", "r²SCAN single point with band energies (6 atoms, 539 k-points, bands at 190 k-points): 8 s on 4 vCPUs (AMD EPYC).", "Together these used 6.0 vCPU-minutes."]}}